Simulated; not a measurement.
{"property": "migration barrier of a dopant or an impurity", "host": "AlAs", "host_structure": "zinc-blende", "guest": "Cu", "defect": "interstitial Cu", "charge": 1, "unpaired_electrons": 0, "choice_of_charge": "A rough first look in r²SCAN tried the charges +2, +1 and 0, and set aside +2, for which it had no lowest form that held its carriers. This one was taken as the lowest of the rest over part of the gap. It needn't be the stable one at a given Fermi level.", "definition": "The highest point of the lowest path that was found on which the guest can travel without end in at least one direction, counted from the defect's lowest form (a form is a relaxed local minimum), at a fixed charge and spin. As for diffusion in equilibrium, the path needn't pass through that form, though a guest that starts there has to get out of it first. The guest may take a host atom's site while that atom stays beside it (within 3.3 Å for the lowest form, unless the path has a lower one, and about 4.7 Å on the way, or 0.3 Å more in the larger cell). It leaves out the energy to form the defect, and any trapping at others.", "method": "Plane-wave PAW DFT in our DFT code, on the host's r²SCAN lattice, with the supercell fixed and all atoms free. Forms were relaxed from many starts and joined by climbing-image elastic bands, in r²SCAN at 420 eV, in 64 sites with 2×2×2 k-points. The search then went on from its low forms and hops in 216 sites with one mean-value k-point. In all it took 40 relaxations and 10 bands in r²SCAN. r²SCAN's barrier is from single points on the deciding structures, at 520 eV with 2×2×2 k-points. HSE06's adds to each of those the change from r²SCAN to HSE06 in the 64-site cell, where both relaxed the forms and the bands. HSE06 had no search of its own. The barrier has no spin polarisation. Single points at 420 eV, with the searches' k-points, then tested the lowest form and the highest saddle against r²SCAN's triplet and, if that lay under 2.5 eV above, against a start with opposite spins. Warnings about magnetism can come from those. A charged cell has a uniform background, and no correction, which would nearly cancel in a barrier. There is no zero-point, thermal, spin–orbit or added dispersion term.", "known_errors": "Against measured barriers of interstitials, r²SCAN missed 13 in covalent semiconductors, mostly silicon, by 0.11 eV on average (at worst 0.75 too low); 5 of H, Li and He in TiO₂, SnO₂ and In₂O₃ by 0.42 eV on average (at worst 1.15 too low); and 10 loosely measured ones, most in nitrides, by 0.43 eV on average (at worst 1.15 too low). HSE06 did about as well. None was of a halogen or in HfO₂, ZrO₂ or Al₂O₃, and a measured barrier can include trapping or be along a harder direction. The search can miss a lower form or path. A second one, with other random starts and twice the effort, moved 3 of 97 barriers by over 0.1 eV. VASP, on the same structures, came within 0.02 eV of 18 r²SCAN barriers of closed-shell defects in hosts with a gap, on average, and 0.11 at worst.", "migration_barrier_eV": {"r2SCAN": 0.37, "HSE06": 0.33}, "r2SCAN_barrier_is_for_travel": "in all three dimensions", "directions": {"about": "These are r²SCAN's as relaxed, and those by extent count from form A. Directions and planes are in the conventional cell, and stand for their equivalents, which together may span more dimensions than one path does. All but the lowest had a lighter search, and so are upper bounds.", "r2SCAN_barriers_by_extent_of_travel_eV": {"in all three dimensions": 0.37}}, "path": {"about": "Structures and energies here are r²SCAN's as relaxed, before the final single points, and energies count from form A. A letter stands for all of a form's copies by symmetry, and a hop may be taken either way. Up to five of the lowest forms are listed, with those on the path. Other atoms than those named may lie well off their sites.", "forms": {"A": {"r2SCAN_energy_eV": 0.0, "is": "Cu between the sites. Nearest to the guest are 4 As at 2.48 to 2.50 Å and 6 Al at 2.87 to 2.90 Å."}, "B": {"r2SCAN_energy_eV": 0.37, "is": "Cu between the sites. Nearest to the guest are 4 Al at 2.55 to 2.59 Å and 6 As at 2.80 to 2.86 Å."}}, "hops": [{"hop": 1, "between": ["A", "A"], "largest_moves": "Cu by 4.0 Å", "r2SCAN_energies_along_it_eV": [0.0, 0.1, 0.27, 0.37, 0.23, 0.09, 0.0], "is_the_highest": true}], "a_sequence_of_hops_that_repeats": [1], "at_the_highest_saddle": "Nearest to the guest are 4 Al at 2.54 to 2.65 Å and 6 As at 2.75 to 2.91 Å."}, "r2SCAN_as_relaxed_by_sites_in_the_supercell_eV": {"64": 0.37, "216": 0.37, "64, for the larger cell's form and saddle": 0.37}, "structures": {"about": "The cells are the host's r²SCAN ones. The atoms are those within 4.5 Å of the guest, in Å from it, as r²SCAN relaxed them. The saddle needn't lie beside the lowest form.", "space_group": "F-43m (216)", "conventional_cell_ang": [[5.678, 0.0, 0.0], [0.0, 5.678, 0.0], [0.0, 0.0, 5.678]], "supercell_ang": [[0.0, 0.0, 17.034], [17.034, 0.0, 0.0], [0.0, 17.034, 0.0]], "lowest_form": ["Cu 0.00 0.00 0.00", "As 1.44 -1.43 -1.44", "As 1.43 1.45 1.44", "As -1.45 -1.43 1.45", "As -1.45 1.45 -1.43", "Al -0.01 -2.87 0.01", "Al -0.01 0.01 -2.88", "Al 2.88 0.02 0.00", "Al -0.01 0.01 2.89", "Al -2.90 0.01 0.01", "Al -0.01 2.90 0.00"], "highest_saddle": ["Cu 0.00 0.00 0.00", "Al -1.41 1.57 1.41", "Al -1.41 -1.41 -1.57", "Al 1.57 -1.41 1.41", "Al 1.53 1.53 -1.53", "As -2.75 0.07 -0.07", "As 0.07 0.07 2.75", "As 0.07 -2.75 -0.07", "As 0.07 2.90 -0.07", "As 0.07 0.07 -2.90", "As 2.91 0.07 -0.07"]}, "warnings_in_any_run_including_those_set_aside": {"cutoff_below_recommended": "The cutoff of 420 eV is below the recommended 500 eV.", "lost_moment": "An atom or the cell lost its initial magnetic moment.", "barrier_in_doubt": "The path is highest at an end point, so it has no barrier, to the accuracy of force_tolerance.", "no_starting_moments": "The calculation may have missed a lower-energy magnetic state."}, "run_times": ["a first look at one charge, with several r²SCAN relaxations side by side, in our DFT code (65 atoms): 515 s on 16 vCPUs (AMD EPYC).", "a stretch of the search, which is many r²SCAN relaxations and elastic bands, in our DFT code, 2 runs (65 to 217 atoms): 2,458 to 4,092 s each on 16 vCPUs (AMD EPYC).", "r²SCAN single point, in our DFT code, 2 runs (65 atoms): 53 to 55 s each on 16 vCPUs (AMD EPYC).", "r²SCAN single point, at the higher cutoff and on the finer mesh, in our DFT code, 2 runs (217 atoms): 322 to 338 s each on 16 vCPUs (AMD EPYC).", "relaxations in r²SCAN and then in HSE06, in our DFT code (65 atoms): 227 s on 16 vCPUs (AMD EPYC).", "elastic bands in r²SCAN and then in HSE06, with their ends' relaxations, in our DFT code (65 atoms): 1,377 s on 16 vCPUs (AMD EPYC).", "HSE06 single point, in our DFT code (65 atoms): 187 s on 16 vCPUs (AMD EPYC).", "r²SCAN single points that test a closed shell against spin-polarised states, in our DFT code (217 atoms): 851 s on 16 vCPUs (AMD EPYC).", "r²SCAN and HSE06 single points that test a closed shell against spin-polarised states, in our DFT code, 2 runs (65 atoms): 1,059 to 1,220 s each on 16 vCPUs (AMD EPYC)."]}